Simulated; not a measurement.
{"formula": "P", "space_group": "P-3m1", "property": "relaxed structure and formation energy", "method": {"name": "r²SCAN+rVV10", "program": "dft", "known_error": "On layered crystals in our tests, it missed measured formation enthalpies by 0.08 eV per atom and volumes by 1.9% on average. Its competing phases and elements may have used one too. Put on one zero, their energies agreed within 0.13 meV per atom in nine of ten, but about one magnetic run in fifty ended in another state."}, "notes": ["The hull is built from a list of measured and predicted phases of these elements, in the same method. Most of those were relaxed by a learned potential and then loosely by DFT, which in a few left the potential's cell as it was."], "caution": "Some of these results are doubtful; see the notes after them.", "structure": {"cell": {"a": 3.27, "c": 4.658}, "sites": [["P", "2d", "1/3", "2/3", 0.1317]], "relaxed_in": "r²SCAN+rVV10", "before_relaxation": {"source": "a calculated one from the Alexandria database", "space_group": "P-3m1", "cell": {"a": 3.278, "c": 5.567}, "sites": [["P", "2d", "1/3", "2/3", 0.1111]]}}, "values": {"formation_energy_eV_per_atom": 0.048, "energy_above_hull_meV_per_atom": 53, "cohesive_energy_eV_per_atom": 3.5, "band_gap_eV": 0.32, "gap_is_direct": false, "least_direct_gap_eV": 1.91, "density_g_per_cm3": 2.38, "volume_Å3_per_atom": 21.57, "magnetic_order": "none", "dimensions_of_bonding": 2, "is_polar": false, "nearest_neighbours_Å": {"P–P": 2.25}, "neighbours": {"P": "3 P at 2.25 Å"}}, "measured": ["Measured on P (black phosphorus (orthorhombic, layered), Cmce): band gap 0.28 eV (12 K, FTIR reflectivity).", "Measured on P (black phosphorus (orthorhombic), Cmce): band gap 0.33 eV (4.4 K, scanning tunneling spectroscopy).", "Measured on P (orthorhombic layered black phosphorus, Cmce): band gap 0.3 eV (electrical measurements).", "Measured on P (black phosphorus, Cmce): band gap 0.3 eV (bulk).", "Measured on P (phase not stated): cohesive energy 314.6 kJ/mol, or 3.261 eV per atom (atomisation enthalpy at 298 K).", "Measured on P (phase not stated): cohesive energy 314.6 kJ/mol (enthalpy of atomisation).", "Measured on P (phase not stated): cohesive energy 331 kJ/mol (atomization enthalpy at 0 K).", "Measured on P (cubic P4, I-43m): density 1820 kg/m³, or 1.82 g/cm³ (298 K).", "Measured on P (white (cubic), I-43m): density 1.82 g/cm³.", "Measured on P (white, I-43m): density 1.823 g/cm³ (298 K).", "Measured on P (red): formation enthalpy -18.4 kJ/mol (298 K).", "Measured on P (red): formation enthalpy -4.17 kcal/mol (298 K, relative to white phosphorus).", "Measured on P (red): formation enthalpy -0.182 eV/atom (298.15 K).", "Measured on P (Cmce): volume 19.03 Å³/atom (293 K, diffraction)."], "notes_on_the_results": {"notes": ["DFT reaches this structure both by itself and after a learned potential has taken the relaxation's first steps. No distortion of lower symmetry was looked for, except any that an order of spins or orbitals brings, so the crystal may be unstable against one.", "With a gap as narrow as this crystal's, r²SCAN+rVV10 can put the wrong valley lowest, as it does in Ge.", "The strongest bonds, judged by their lengths, form layers, and the shortest contact between those is P–P at 3.92 Å.", "The formation energy is relative to black P (measured enthalpies usually start from red P or else from white P, which lies higher).", "The crystal lies 53 meV per atom above another structure of this formula, in space group P2/c. That structure has a formation energy of −0.005 eV per atom and 22.1 Å³ per atom, and is listed with 84 atoms in its primitive cell. On its own mesh of k-points, that structure's gap is 1.6 eV in r²SCAN+rVV10. The Materials Project or the COD lists a sample in that space group.", "No moments survive from a start with parallel spins.", "The band gap is indirect, from A to a point near k = (0, 0.38, 0.1). The least direct gap lies at a point near k = (0, 0.23, 0.42). Here k is in the reciprocal axes of the conventional cell.", "In r²SCAN+rVV10, a gap as narrow as this crystal's is often half the real one, or less."]}, "run_times": {"relaxation_and_ground_state": ["The learned potential PET-MAD, first guess at the structure, which DFT may not use (2 atoms): 19 s on 4 vCPUs (AMD EPYC).", "r²SCAN+rVV10 single point, 2 runs (2 atoms, spin-polarised): 5 s (240 k-points) and 5 s (196 k-points) on 4 vCPUs (AMD EPYC).", "r²SCAN+rVV10 relaxation, 5 runs (2 atoms): from 6 s (144 k-points, 7 steps) to 7 s (972 k-points, 2 steps) on 4 vCPUs (AMD EPYC), summing to 34 s.", "r²SCAN+rVV10 single point with band energies, 2 runs (2 atoms, 700 k-points): 6 s (bands at 34 k-points) and 7 s (bands at 327 k-points) on 4 vCPUs (AMD EPYC).", "Together these used 5.1 vCPU-minutes."]}}